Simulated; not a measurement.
{"guest": "O", "face": "CoSi₂(110)", "about": "O on the face and between the atoms under it. That bears on whether it gathers at the face of a growing film of CoSi2, or is buried in it. The face was cut from the crystal with a = 5.35 Å, with Co and Si outermost.", "coverage": "4 O atoms in the cell, or 4.9 on each nm². One goes under the face while the others stay on their sites.", "method": "Plane-wave PAW DFT in VASP 6.6.1, with its usual datasets at 450 eV. rev-vdW-DF2 made the structures, from the proposals of the learned potential PET-MAD. RPBE, BEEF-vdW and r²SCAN+rVV10 are single points on those, with all lengths scaled to each one's own lattice. The face is an ideal one, in a small cell with no other defect, and energies are electronic unless they say otherwise. The slab is Co24Si48, 9.5 Å thick with its lowest 24 atoms held, in a cell of 0.81 nm² by 23 Å. Its k-mesh is 2×2 shifted for structures and 4×4 shifted for energies, which are extrapolated from a Gaussian smearing of 0.2 eV, and have a dipole correction. The slab's runs have no spin, and each state was tested for a magnet from one start in rev-vdW-DF2. Against rev-vdW-DF2's, lengths are +0.7% in RPBE, +0.2% in BEEF-vdW, -0.7% in r²SCAN+rVV10. A depth is measured from the surface that a ball of radius 4 Å traces as it rolls over the film's nuclei. An atom is on the face where that is negative, shallow down to 2.15 Å, and deep from there to 4.3 Å.", "search": "PET-MAD relaxed 64 layers on the lone atom's sites, and DFT 1 of them. The layer is the lowest whose atoms all stay apart and on the face. The atom that goes under is PET-MAD's most weakly bound, among those whose removal moves no other by over 0.9 Å, if there are any. PET-MAD relaxed 425 starts of that atom, on the face and under it, and found 52 minima that leave the other atoms on their sites. DFT relaxed the lowest few of each zone, and also started in up to three shallow holes where PET-MAD has no minimum. A zone's state is the lowest that ended there. Any structure in which whole planes of the film had slid was set aside, even if lower, since these values are for the unfaulted film. PET-MAD then tried 96 bands between near minima, and 48 pushes of the atom. A top is the highest saddle that DFT converged on the lowest route that was found between two states, and was followed down on both sides. A route may begin at any site on the face whose depth is less than −0.8 Å, since moves along the face are taken to be easier. A lower state or route may exist, and a hop this near the face needn't have the bulk's barrier. Last, as a test, each buried state with a film atom over 0.6 Å off its clean site was shaken at random, by about 0.08 Å an atom, and relaxed again. One such shake can miss an unstable state.", "known_errors": ["Our check against measurements, mostly quoted ones, had only lone atoms in pure metals, with no halogen and only two on a lattice site. It added the interstitials' zero-point energies. For the deepest H's energy against the enthalpy of solution in the bulk, in 14 cases (H), rev-vdW-DF2 was off by a mean 0.11 eV (24% of their mean size), and by 21% in the changes between them, which met our mark. The first figure is 42% in RPBE, 52% in BEEF-vdW and 23% in r²SCAN+rVV10. For the face's state against the deepest, beside the enthalpy of segregation, in 15 cases (C, S, Si and H), rev-vdW-DF2 was off by a mean 0.29 eV (23% of their mean size), and by 56% in the changes between them, which missed our mark. The first figure is 25% in RPBE, 25% in BEEF-vdW and 30% in r²SCAN+rVV10. Those on a lattice site were off by 0.70 eV (50%) and 0.75 eV (79%), against measurements that we had marked beforehand as weak.", "For the barriers against measured ones, most of which are of diffusion in the bulk and were set beside the inner hop's, in 15 cases (C, H, N and O), rev-vdW-DF2 was off by a mean 0.24 eV (18% of their mean size), and by 34% in the changes between them, which missed our mark. The first figure is 17% in RPBE, 19% in BEEF-vdW and 19% in r²SCAN+rVV10.", "In random samples, the differences between a case's states and tops moved by a mean 0.01 eV (1% of their mean size) and at most 0.10 eV, in 174 cases, with two more k-points each way in rev-vdW-DF2. Lone atoms' formation energies then moved by a mean 0.01 eV (1% of their mean size) and at most 0.14 eV, in 171 cases. The Bader charges' grid wasn't tested.", "Our DFT code, a second code with its own datasets, differed on the energies between states and tops by a mean 0.02 eV (1% of their mean size) and at most 0.14 eV, in 122 cases, and in r²SCAN+rVV10 by a mean 0.02 eV (1% of their mean size) and at most 0.15 eV, in 122 cases. It didn't repeat the formation energies.", "On lattice sites, a larger slab moved those differences in rev-vdW-DF2 by a mean 0.11 eV (13% of their mean size) and at most 0.53 eV, in 18 cases, and the formation energies by a mean 0.09 eV (5% of their mean size) and at most 0.59 eV, in 20 cases.", "Between the atoms, a larger slab moved those differences in rev-vdW-DF2 by a mean 0.08 eV (4% of their mean size) and at most 0.37 eV, in 9 cases, and the formation energies by a mean 0.05 eV (4% of their mean size) and at most 0.20 eV, in 9 cases.", "With three times the starts, on the same potential, 1 of 119 states and 1 of 15 tops were new or over 0.05 eV lower."], "states": {"on the face": {"mean_formation_energy_eV": {"from": "H2O less H2, in the gas", "rev-vdW-DF2": -1.19, "RPBE": -0.9, "BEEF-vdW": -1.15, "r²SCAN+rVV10": -1.26, "range": "0.36 eV, 32% of their mean size", "signs": "agree"}, "in_rev-vdW-DF2": {"depth_Å": -1.28, "height_over_the_clean_face's_outermost_atoms_Å": 1.06, "nearest_neighbours_Å": {"Si": [1.7, 1.7]}, "nearest_other_guest_Å": 3.78, "largest_move_of_a_film_atom_Å": 0.1, "strain_energy_of_the_film_without_its_guests_on_the_structures_mesh_eV": 0.23, "wavenumbers_cm-1": "206 555 568", "it_and_its_neighbours_Å": "O 0.00 0.00 1.06; Si -0.77 -1.08 -0.01; Si 0.77 1.08 0.00; O 3.08 -2.18 1.06; O -3.09 2.18 1.06; O 3.09 4.36 1.06"}}, "shallow": {"energy_over_that_on_the_face_eV": {"rev-vdW-DF2": 2.16, "RPBE": 2.45, "BEEF-vdW": 2.28, "r²SCAN+rVV10": 2.24, "range": "0.29 eV, 13% of their mean size", "signs": "agree"}, "in_rev-vdW-DF2": {"depth_Å": 1.21, "height_over_the_clean_face's_outermost_atoms_Å": -1.62, "nearest_neighbours_Å": {"Si": [1.71, 1.71], "Co": [1.91]}, "nearest_other_guest_Å": 2.85, "bader_charge_e": -1.57, "largest_move_of_a_film_atom_Å": 0.73, "strain_energy_of_the_film_without_its_guests_on_the_structures_mesh_eV": 3.58, "wavenumbers_cm-1": "270 626 664", "it_and_its_neighbours_Å": "O 0.00 0.00 -1.62; Si 1.55 0.69 -1.85; Si -0.13 -1.69 -1.85; Co -1.55 1.10 -1.79; O -0.60 0.43 1.13; O 1.94 5.17 1.04; O 2.06 -1.45 0.92"}}, "deep": {"energy_over_that_on_the_face_eV": {"rev-vdW-DF2": 2.23, "RPBE": 2.47, "BEEF-vdW": 2.42, "r²SCAN+rVV10": 2.33, "range": "0.24 eV, 10% of their mean size", "signs": "agree"}, "in_rev-vdW-DF2": {"depth_Å": 2.42, "height_over_the_clean_face's_outermost_atoms_Å": -2.76, "nearest_neighbours_Å": {"Si": [1.7, 1.71], "Co": [1.97, 2.03]}, "nearest_other_guest_Å": 4.32, "bader_charge_e": -1.56, "largest_move_of_a_film_atom_Å": 0.56, "strain_energy_of_the_film_without_its_guests_on_the_structures_mesh_eV": 1.48, "wavenumbers_cm-1": "162 470 737", "it_and_its_neighbours_Å": "O 0.00 0.00 -2.76; Si -0.96 0.78 -3.93; Si 0.94 -0.35 -1.38; Co -0.05 -1.64 -3.85; Co 0.00 1.82 -1.86; O -2.96 3.84 1.12; O 3.12 -0.32 1.19; O -0.01 1.83 1.16"}}}, "barriers": {"rates": "By transition-state theory for one atom, at kT/h over the highest in free energy of the top and the two states, with no tunnelling or count of equivalent paths. Only that atom vibrates, harmonically and as in rev-vdW-DF2, with modes under 50 cm⁻¹ raised to that. At a top it has the two modes across its own motion.", "°C": [200, 300, 400], "from the face to the shallow state": {"route": "PET-MAD's route has 2 saddles, of which DFT tried the highest 1. DFT tried the tops of 3 routes.", "inward": {"barrier_eV": {"rev-vdW-DF2": 2.73, "RPBE": 3.01, "BEEF-vdW": 2.93, "r²SCAN+rVV10": 3.01, "range": "0.28 eV, 10% of their mean size"}, "rev-vdW-DF2_zero_point_change_to_the_top_eV": -0.02, "rev-vdW-DF2_prefactor_at_300_°C_per_s": "5.3e+12", "log10_rate_constant_per_s": {"rev-vdW-DF2": [-16.2, -11.1, -7.5], "RPBE": [-19.2, -13.6, -9.7], "BEEF-vdW": [-18.3, -12.9, -9.0], "r²SCAN+rVV10": [-19.2, -13.6, -9.7], "range": [3.0, 2.5, 2.2]}}, "outward": {"barrier_eV": {"rev-vdW-DF2": 0.57, "RPBE": 0.56, "BEEF-vdW": 0.65, "r²SCAN+rVV10": 0.77, "range": "0.21 eV, 33% of their mean size"}, "rev-vdW-DF2_zero_point_change_to_the_top_eV": -0.03, "rev-vdW-DF2_prefactor_at_300_°C_per_s": "7.3e+12", "log10_rate_constant_per_s": {"rev-vdW-DF2": [7.1, 8.1, 8.9], "RPBE": [7.2, 8.2, 8.9], "BEEF-vdW": [6.3, 7.4, 8.3], "r²SCAN+rVV10": [4.9, 6.4, 7.4], "range": [2.3, 1.8, 1.5]}}, "top_in_rev-vdW-DF2": {"depth_Å": 0.79, "height_over_the_clean_face's_outermost_atoms_Å": -1.14, "nearest_neighbours_Å": {"Si": [1.73, 1.95, 1.99], "Co": [1.88]}, "nearest_other_guest_Å": 2.62, "bader_charge_e": -1.58, "largest_move_of_a_film_atom_Å": 0.61, "strain_energy_of_the_film_without_its_guests_on_the_structures_mesh_eV": 2.53, "wavenumbers_cm-1": "409 652", "it_and_its_neighbours_Å": "O 0.00 0.00 -1.14; Si 0.16 -1.61 -1.75; Co -0.98 1.40 -1.92; Si 1.60 0.97 -1.70; Si -1.29 -0.23 0.37; O -0.51 0.98 1.25; O -3.94 -3.31 1.12; O 2.50 -1.21 1.04"}, "minima_on_its_two_sides_in_rev-vdW-DF2": {"outer": {"is": "on the face", "depth_Å": -0.01, "eV_against_the_top_on_the_structures_mesh": -1.54}, "inner": {"is": "shallow", "depth_Å": 1.22, "eV_against_the_top_on_the_structures_mesh": -0.43}}}, "from the shallow state to the deep state": {"route": "PET-MAD's route has 7 saddles, of which DFT tried the highest 4. DFT tried the tops of 3 routes.", "inward": {"no_single_barrier_or_rate": "In rev-vdW-DF2 on the structures' mesh, the route passes a minimum 1.01 eV under this state, at a depth of 0.0 Å, from which it has to climb 1.57 eV. That minimum would hold the atom, and the top's height wouldn't give the time that this way takes.", "top_over_this_state_eV": {"rev-vdW-DF2": 0.61, "RPBE": 0.58, "BEEF-vdW": 0.66, "r²SCAN+rVV10": 0.76, "range": "0.18 eV, 28% of their mean size"}}, "outward": {"no_single_barrier_or_rate": "Past its top, the route falls to a minimum 1.01 eV under the state that it leads to, at a depth of -0.0 Å, in rev-vdW-DF2 on the structures' mesh. That minimum would hold the atom, and the top's height wouldn't give the time that this way takes.", "top_over_this_state_eV": {"rev-vdW-DF2": 0.54, "RPBE": 0.57, "BEEF-vdW": 0.53, "r²SCAN+rVV10": 0.67, "range": "0.14 eV, 24% of their mean size"}}, "top_in_rev-vdW-DF2": {"depth_Å": 1.67, "height_over_the_clean_face's_outermost_atoms_Å": -1.99, "nearest_neighbours_Å": {"Si": [1.72, 1.88], "Co": [1.88]}, "nearest_other_guest_Å": 3.05, "bader_charge_e": -1.53, "largest_move_of_a_film_atom_Å": 0.74, "strain_energy_of_the_film_without_its_guests_on_the_structures_mesh_eV": 2.46, "wavenumbers_cm-1": "378 659", "it_and_its_neighbours_Å": "O 0.00 0.00 -1.99; Si 1.10 -1.31 -1.78; Co 0.20 1.85 -2.26; Si -0.57 0.02 -3.78; O -2.91 3.24 1.21; O 3.27 -0.51 1.15; O 0.27 1.30 0.75"}, "minima_on_its_two_sides_in_rev-vdW-DF2": {"outer": {"is": "on the face", "depth_Å": -0.0, "eV_against_the_top_on_the_structures_mesh": -1.57}, "inner": {"is": "deep", "depth_Å": 2.43, "eV_against_the_top_on_the_structures_mesh": -0.64}}}}, "doubts": ["Some of these results are doubtful; see the notes after them."], "notes_on_the_results": {"doubts": ["The shallow state has a whole plane of the film shifted sideways by 0.4 Å, so its energy may depend on the slab's size."]}, "run_times": ["rev-vdW-DF2 single points on a crystal at several volumes in VASP (3 atoms): 390 s on 16 vCPUs (AMD EPYC).", "RPBE single points on a crystal at several volumes in VASP (3 atoms): 37 s on 16 vCPUs (AMD EPYC).", "BEEF-vdW single points on a crystal at several volumes in VASP (3 atoms): 445 s on 16 vCPUs (AMD EPYC).", "r²SCAN+rVV10 single points on a crystal at several volumes in VASP (3 atoms): 148 s on 16 vCPUs (AMD EPYC).", "a search with the learned potential PET-MAD, 9 runs (72 to 76 atoms): 17 to 10,099 s each on 16 vCPUs (AMD EPYC, Intel Xeon).", "rev-vdW-DF2 relaxation of a slab in VASP, with the learned potential PET-MAD choosing the steps, 20 runs (72 to 76 atoms): 323 to 2,691 s each on 16 vCPUs (AMD EPYC, Intel Xeon).", "rev-vdW-DF2 single point on a slab in VASP, with Bader's charges by critic2, 9 runs (72 to 76 atoms): 585 to 3,560 s each on 16 vCPUs (AMD EPYC, Intel Xeon).", "RPBE, BEEF-vdW and r²SCAN+rVV10 single points on a slab in VASP, 6 runs (72 to 76 atoms): 2,071 to 3,028 s each on 16 vCPUs (AMD EPYC, Intel Xeon).", "rev-vdW-DF2 test for spin in VASP (72 atoms): 1,066 s on 16 vCPUs (AMD EPYC).", "rev-vdW-DF2 test for spin, force constants of a guest, and single point without it in VASP, 6 runs (76 atoms): 950 to 2,027 s each on 16 vCPUs (AMD EPYC, Intel Xeon).", "rev-vdW-DF2 search for a saddle in VASP, with the learned potential PET-MAD choosing the steps, 9 runs (76 atoms): 564 to 1,329 s each on 16 vCPUs (AMD EPYC, Intel Xeon).", "rev-vdW-DF2 relaxations from a saddle's two sides in VASP, with the learned potential PET-MAD choosing the steps, 2 runs (76 atoms): 2,483 to 2,912 s each on 16 vCPUs (AMD EPYC, Intel Xeon).", "rev-vdW-DF2 band between two minima in VASP, with the learned potential PET-MAD choosing the steps, 3 runs (76 atoms): 913 to 3,240 s each on 32 vCPUs (AMD EPYC).", "rev-vdW-DF2 relaxation of a molecule, and its single points in four functionals, in VASP, 2 runs (2 to 3 atoms): 132 to 209 s each on 16 vCPUs (AMD EPYC)."]}